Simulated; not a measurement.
{"formula": "Mn3Sn", "space_group": "P6_3/mmc", "property": "a calculation that gave no result", "of": {"calculation": "magnetocrystalline anisotropy", "settings": {"functional": "r2SCAN", "self-consistent": false}}, "method": {"name": "magnetocrystalline anisotropy, for the crystal as relaxed in r²SCAN", "program": "dft"}, "notes": ["The remaining notes are on the crystal's structure and ground state.", "A real form can lie above another if it is made at high pressure or temperature. DFT can also misrank two forms, as r²SCAN puts rutile above anatase, and hcp Co above bcc.", "r²SCAN can give a metal moments that are too large, or that the real one lacks, and can choose the wrong order.", "r²SCAN's large moments on Mn made several metals' volumes over 5% too large in our tests."], "caution": "The crystal's structure or ground state is in some doubt; see the notes after the results.", "structure": {"cell": {"a": 5.743, "c": 4.621}, "sites": [["Mn", "6h", 0.8381, 0.6762, 0.25], ["Sn", "2c", "1/3", "2/3", 0.25]], "relaxed_in": "r²SCAN", "starting_structure": "a measured one from the Crystallography Open Database"}, "ground_state": {"method": "r²SCAN", "program": "dft", "energy_above_hull_meV_per_atom": 17, "magnetic_order": "antiferromagnetic"}, "notes_on_the_results": {"notes": ["The anisotropy is not settled, since the spins' response to spin–orbit coupling comes out unstable. An unstable response may be the method's fault, or the calculated collinear order may be no minimum.", "The remaining notes are on the crystal's structure and ground state.", "The crystal lies 17 meV per atom above another structure of this formula, one built by analogy with a form of Ni₃Sn, in space group Pm-3m.", "A non-collinear magnetic order, of which none was calculated, is likely to be lower.", "In its magnetic order, a distortion strains the crystal by up to 0.4% and shifts atoms by up to 0.04 Å, which is averaged out in the structure that is given."]}, "run_times": {"this_calculation": ["r²SCAN single point with force-theorem magnetic anisotropy, stopped by an error, 3 runs (16 atoms, 160 k-points, spin-polarised): 2.9 to 6.5 min each on 16 vCPUs, summing to 13 min."]}}